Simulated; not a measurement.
{"material": "amorphous Mg₀.₆P₀.₄O₁.₆ on GaN", "family": "amorphous insulators on GaN and silicon carbide", "design": {"channel": "GaN", "host": "Mg", "guest": "P", "share": 0.4, "nitrogen": 0}, "what": "one periodic stack of amorphous Mg₀.₆P₀.₄O₁.₆ and GaN(0001), with two interfaces", "formula": "Ga120Mg30H18N120O89P20", "method": "Quenched from the melt with the learned potential PET-MAD, and partly relaxed in r²SCAN with the channel's inner planes held. The barriers use this stack's line-up, HSE06 edges for the channel, and dielectric-dependent PBE0 edges for the vibrating glass. The channel is two mirrored halves, whose backs are capped with hydrogen and face each other across a gap.", "check_against_measurements": {"summary": "Barriers for holes were compared with 18 photoemission values from three groups, mostly of simple oxides on GaN. A change of insulator within one group's values was 0.63 eV off, against 1.03 eV for predicting no change, but among the metal oxides alone it was hardly better than predicting no change. Barriers for electrons failed the same check (1.6 eV off, no better than no change), and oxynitrides, the interface's own dipole and the other properties are unchecked.", "properties": {"barrier for holes": {"bar": "missed, with an error in a change of 0.63 eV, where 0.5 was allowed and predicting no change gives 1.03", "least_change_taken_as_resolved": "0.65 eV"}}, "failed": {"barrier for electrons": "an error in a change of 1.63 eV, against a bar of 0.50 and 1.60 for predicting no change"}}, "known_limit": "Against 12 measured cases on GaN and SiC, ten of this method's conduction edges were within about 0.8 eV, as often high as low. MgO's was about 3 eV too low, and that of an oxide of Al and Ti 1.5 eV too high. So a change in the barrier for electrons between insulators was no better than predicting none.", "caveats": ["By our own rule, a cell is partly crystallised if its cations' strongest Bragg peak is over half a perfect crystal's. Glassy ones have 0.15 to 0.4 of it, and some lie between.", "The hybrid's gaps of these glasses can miss those of real films by about 2 eV either way. Silica's is 9.9 eV against a measured 8.9 (Afanas'ev and Stesmans, 2000), and MgO's barriers on GaN are 2.3 eV for holes and 0.1 for electrons, against a measured 1.2 and 2.8 (Supardan and colleagues, 2019)."], "why_null": "On GaN, this method put the conduction edge about 3 eV too low for MgO, and 1.5 eV too high for an oxide of Al and Ti, so it gives no barrier for electrons for insulators like those.", "against_photoemission": "This very pair wasn't compared. In the check's MgO on GaN, the insulator's conduction edge over the channel's valence edge is 2.91 eV below one group's measured value, and the barrier for holes is 1.12 eV above one group's measured value. This design may miss by another amount.", "quench_ps": 14.4, "partly_crystallised": false, "strongest_bragg_peak_of_the_cations": 0.267, "barriers_ev": {"electrons": null, "holes": 1.646}, "r2scan_gap_at_one_k_point_ev": 1.533, "largest_force_left_ev_angstrom": 0.405, "structure_from_learned_potential": {"lattice_angstrom": [[9.567, 5.524, 0.0], [-9.567, 5.524, 0.0], [0.0, 0.0, 48.554]], "sites_fractional": [["Ga", 0.005, 0.4986, 0.5773], ["Ga", 0.1636, 0.8296, 0.5774], ["Ga", 0.0015, 0.9981, 0.5779], ["Ga", 0.1724, 0.3332, 0.5795], ["Ga", 0.3344, 0.669, 0.5762], ["Ga", 0.3368, 0.1675, 0.578], ["Ga", 0.4999, 0.5069, 0.5745], ["Ga", 0.6687, 0.8358, 0.5742], ["Ga", 0.4991, 0.0037, 0.5785], ["Ga", 0.6738, 0.3378, 0.5766], ["Ga", 0.8318, 0.6613, 0.5777], ["Ga", 0.8379, 0.168, 0.5791], ["N", 0.1704, 0.6685, 0.5639], ["N", 0.332, 0.9998, 0.5648], ["N", 0.1704, 0.1658, 0.5652], ["N", 0.3317, 0.502, 0.5634], ["N", 0.5013, 0.8384, 0.5644], ["N", 0.5023, 0.3373, 0.5657], ["N", 0.6703, 0.6685, 0.5637], ["N", 0.8357, 0.0006, 0.5643], ["N", 0.6679, 0.1666, 0.5657], ["N", 0.8389, 0.5013, 0.5635], ["N", 0.9969, 0.8288, 0.5645], ["N", 0.0047, 0.3313, 0.5646], ["Ga", 0.1667, 0.6668, 0.524], ["Ga", 0.3329, 0.9998, 0.5245], ["Ga", 0.1671, 0.1669, 0.5248], ["Ga", 0.3315, 0.4996, 0.5237], ["Ga", 0.4995, 0.8344, 0.5239], ["Ga", 0.5, 0.3331, 0.5244], ["Ga", 0.6682, 0.667, 0.5235], ["Ga", 0.8347, 0.0013, 0.5242], ["Ga", 0.6674, 0.1662, 0.5248], ["Ga", 0.8347, 0.5006, 0.5239], ["Ga", 0.9995, 0.8327, 0.5244], ["Ga", 0.0008, 0.3329, 0.5248], ["N", 0.0, 0.5, 0.5112], ["N", 0.1667, 0.8333, 0.5112], ["N", 0.0, 0.0, 0.5112], ["N", 0.1667, 0.3333, 0.5112], ["N", 0.3333, 0.6667, 0.5112], ["N", 0.3333, 0.1667, 0.5112], ["N", 0.5, 0.5, 0.5112], ["N", 0.6667, 0.8333, 0.5112], ["N", 0.5, 0.0, 0.5112], ["N", 0.6667, 0.3333, 0.5112], ["N", 0.8333, 0.6667, 0.5112], ["N", 0.8333, 0.1667, 0.5112], ["Ga", 0.0, 0.5, 0.4709], ["Ga", 0.1667, 0.8333, 0.4709], ["Ga", 0.0, 0.0, 0.4709], ["Ga", 0.1667, 0.3333, 0.4709], ["Ga", 0.3333, 0.6667, 0.4709], ["Ga", 0.3333, 0.1667, 0.4709], ["Ga", 0.5, 0.5, 0.4709], ["Ga", 0.6667, 0.8333, 0.4709], ["Ga", 0.5, 0.0, 0.4709], ["Ga", 0.6667, 0.3333, 0.4709], ["Ga", 0.8333, 0.6667, 0.4709], ["Ga", 0.8333, 0.1667, 0.4709], ["N", 0.1667, 0.6667, 0.4577], ["N", 0.3333, 1.0, 0.4577], ["N", 0.1667, 0.1667, 0.4577], ["N", 0.3333, 0.5, 0.4577], ["N", 0.5, 0.8333, 0.4577], ["N", 0.5, 0.3333, 0.4577], ["N", 0.6667, 0.6667, 0.4577], ["N", 0.8333, 1.0, 0.4577], ["N", 0.6667, 0.1667, 0.4577], ["N", 0.8333, 0.5, 0.4577], ["N", 0.0, 0.8333, 0.4577], ["N", 1.0, 0.3333, 0.4577], ["Ga", 0.1667, 0.6667, 0.4174], ["Ga", 0.3333, 1.0, 0.4174], ["Ga", 0.1667, 0.1667, 0.4174], ["Ga", 0.3333, 0.5, 0.4174], ["Ga", 0.5, 0.8333, 0.4174], ["Ga", 0.5, 0.3333, 0.4174], ["Ga", 0.6667, 0.6667, 0.4174], ["Ga", 0.8333, 1.0, 0.4174], ["Ga", 0.6667, 0.1667, 0.4174], ["Ga", 0.8333, 0.5, 0.4174], ["Ga", 0.0, 0.8333, 0.4174], ["Ga", 1.0, 0.3333, 0.4174], ["N", 0.0, 0.5, 0.4042], ["N", 0.1667, 0.8333, 0.4042], ["N", 0.0, 0.0, 0.4042], ["N", 0.1667, 0.3333, 0.4042], ["N", 0.3333, 0.6667, 0.4042], ["N", 0.3333, 0.1667, 0.4042], ["N", 0.5, 0.5, 0.4042], ["N", 0.6667, 0.8333, 0.4042], ["N", 0.5, 0.0, 0.4042], ["N", 0.6667, 0.3333, 0.4042], ["N", 0.8333, 0.6667, 0.4042], ["N", 0.8333, 0.1667, 0.4042], ["Ga", 0.0, 0.5, 0.3639], ["Ga", 0.1667, 0.8333, 0.3639], ["Ga", 0.0, 0.0, 0.3639], ["Ga", 0.1667, 0.3333, 0.3639], ["Ga", 0.3333, 0.6667, 0.3639], ["Ga", 0.3333, 0.1667, 0.3639], ["Ga", 0.5, 0.5, 0.3639], ["Ga", 0.6667, 0.8333, 0.3639], ["Ga", 0.5, 0.0, 0.3639], ["Ga", 0.6667, 0.3333, 0.3639], ["Ga", 0.8333, 0.6667, 0.3639], ["Ga", 0.8333, 0.1667, 0.3639], ["N", 0.1667, 0.6667, 0.3507], ["N", 0.3333, 1.0, 0.3507], ["N", 0.1667, 0.1667, 0.3507], ["N", 0.3333, 0.5, 0.3507], ["N", 0.5, 0.8333, 0.3507], ["N", 0.5, 0.3333, 0.3507], ["N", 0.6667, 0.6667, 0.3507], ["N", 0.8333, 1.0, 0.3507], ["N", 0.6667, 0.1667, 0.3507], ["N", 0.8333, 0.5, 0.3507], ["N", 0.0, 0.8333, 0.3507], ["N", 1.0, 0.3333, 0.3507], ["H", 0.3333, 1.0, 0.3297], ["H", 0.1667, 0.1667, 0.3297], ["H", 0.3333, 0.5, 0.3297], ["H", 0.5, 0.8333, 0.3297], ["H", 0.6667, 0.6667, 0.3297], ["H", 0.6667, 0.1667, 0.3297], ["H", 0.8333, 0.5, 0.3297], ["H", 0.0, 0.8333, 0.3297], ["H", 1.0, 0.3333, 0.3297], ["Ga", 0.9989, 0.496, 0.0017], ["Ga", 0.1766, 0.8306, 0.9993], ["Ga", 0.0003, 0.995, 0.001], ["Ga", 0.1608, 0.3235, 0.9995], ["Ga", 0.3266, 0.6551, 0.0002], ["Ga", 0.3305, 0.1654, 0.9997], ["Ga", 0.4974, 0.5019, 0.9996], ["Ga", 0.6671, 0.8349, 0.0006], ["Ga", 0.4951, 0.9962, 0.0001], ["Ga", 0.6649, 0.3336, 0.0001], ["Ga", 0.8357, 0.6637, 0.0001], ["Ga", 0.8315, 0.1643, 0.0028], ["N", 0.1655, 0.6606, 0.0136], ["N", 0.3357, 0.0022, 0.0139], ["N", 0.1635, 0.1602, 0.0142], ["N", 0.3286, 0.4918, 0.0135], ["N", 0.494, 0.8267, 0.0124], ["N", 0.499, 0.3358, 0.0123], ["N", 0.6685, 0.6677, 0.012], ["N", 0.8335, 0.998, 0.0141], ["N", 0.6633, 0.1656, 0.0131], ["N", 0.8324, 0.4965, 0.0137], ["N", 0.0051, 0.8275, 0.0125], ["N", 0.9975, 0.3296, 0.0138], ["Ga", 0.1669, 0.6664, 0.0537], ["Ga", 0.3337, 0.0007, 0.0536], ["Ga", 0.1665, 0.1659, 0.0537], ["Ga", 0.3325, 0.4986, 0.0535], ["Ga", 0.4988, 0.8324, 0.0532], ["Ga", 0.4994, 0.3335, 0.053], ["Ga", 0.667, 0.6667, 0.0531], ["Ga", 0.8338, 0.9996, 0.0541], ["Ga", 0.6657, 0.1668, 0.0536], ["Ga", 0.8332, 0.4994, 0.0537], ["Ga", 0.0014, 0.8325, 0.0531], ["Ga", 0.0005, 0.3331, 0.0539], ["N", 0.0, 0.5, 0.0667], ["N", 0.1667, 0.8333, 0.0667], ["N", 0.0, 0.0, 0.0667], ["N", 0.1667, 0.3333, 0.0667], ["N", 0.3333, 0.6667, 0.0667], ["N", 0.3333, 0.1667, 0.0667], ["N", 0.5, 0.5, 0.0667], ["N", 0.6667, 0.8333, 0.0667], ["N", 0.5, 0.0, 0.0667], ["N", 0.6667, 0.3333, 0.0667], ["N", 0.8333, 0.6667, 0.0667], ["N", 0.8333, 0.1667, 0.0667], ["Ga", 0.0, 0.5, 0.107], ["Ga", 0.1667, 0.8333, 0.107], ["Ga", 0.0, 0.0, 0.107], ["Ga", 0.1667, 0.3333, 0.107], ["Ga", 0.3333, 0.6667, 0.107], ["Ga", 0.3333, 0.1667, 0.107], ["Ga", 0.5, 0.5, 0.107], ["Ga", 0.6667, 0.8333, 0.107], ["Ga", 0.5, 0.0, 0.107], ["Ga", 0.6667, 0.3333, 0.107], ["Ga", 0.8333, 0.6667, 0.107], ["Ga", 0.8333, 0.1667, 0.107], ["N", 0.1667, 0.6667, 0.1202], ["N", 0.3333, 1.0, 0.1202], ["N", 0.1667, 0.1667, 0.1202], ["N", 0.3333, 0.5, 0.1202], ["N", 0.5, 0.8333, 0.1202], ["N", 0.5, 0.3333, 0.1202], ["N", 0.6667, 0.6667, 0.1202], ["N", 0.8333, 1.0, 0.1202], ["N", 0.6667, 0.1667, 0.1202], ["N", 0.8333, 0.5, 0.1202], ["N", 0.0, 0.8333, 0.1202], ["N", 1.0, 0.3333, 0.1202], ["Ga", 0.1667, 0.6667, 0.1605], ["Ga", 0.3333, 1.0, 0.1605], ["Ga", 0.1667, 0.1667, 0.1605], ["Ga", 0.3333, 0.5, 0.1605], ["Ga", 0.5, 0.8333, 0.1605], ["Ga", 0.5, 0.3333, 0.1605], ["Ga", 0.6667, 0.6667, 0.1605], ["Ga", 0.8333, 1.0, 0.1605], ["Ga", 0.6667, 0.1667, 0.1605], ["Ga", 0.8333, 0.5, 0.1605], ["Ga", 0.0, 0.8333, 0.1605], ["Ga", 1.0, 0.3333, 0.1605], ["N", 0.0, 0.5, 0.1737], ["N", 0.1667, 0.8333, 0.1737], ["N", 0.0, 0.0, 0.1737], ["N", 0.1667, 0.3333, 0.1737], ["N", 0.3333, 0.6667, 0.1737], ["N", 0.3333, 0.1667, 0.1737], ["N", 0.5, 0.5, 0.1737], ["N", 0.6667, 0.8333, 0.1737], ["N", 0.5, 0.0, 0.1737], ["N", 0.6667, 0.3333, 0.1737], ["N", 0.8333, 0.6667, 0.1737], ["N", 0.8333, 0.1667, 0.1737], ["Ga", 0.0, 0.5, 0.214], ["Ga", 0.1667, 0.8333, 0.214], ["Ga", 0.0, 0.0, 0.214], ["Ga", 0.1667, 0.3333, 0.214], ["Ga", 0.3333, 0.6667, 0.214], ["Ga", 0.3333, 0.1667, 0.214], ["Ga", 0.5, 0.5, 0.214], ["Ga", 0.6667, 0.8333, 0.214], ["Ga", 0.5, 0.0, 0.214], ["Ga", 0.6667, 0.3333, 0.214], ["Ga", 0.8333, 0.6667, 0.214], ["Ga", 0.8333, 0.1667, 0.214], ["N", 0.1667, 0.6667, 0.2271], ["N", 0.3333, 1.0, 0.2271], ["N", 0.1667, 0.1667, 0.2271], ["N", 0.3333, 0.5, 0.2271], ["N", 0.5, 0.8333, 0.2271], ["N", 0.5, 0.3333, 0.2271], ["N", 0.6667, 0.6667, 0.2271], ["N", 0.8333, 1.0, 0.2271], ["N", 0.6667, 0.1667, 0.2271], ["N", 0.8333, 0.5, 0.2271], ["N", 0.0, 0.8333, 0.2271], ["N", 1.0, 0.3333, 0.2271], ["H", 0.3333, 1.0, 0.2482], ["H", 0.1667, 0.1667, 0.2482], ["H", 0.3333, 0.5, 0.2482], ["H", 0.5, 0.8333, 0.2482], ["H", 0.6667, 0.6667, 0.2482], ["H", 0.6667, 0.1667, 0.2482], ["H", 0.8333, 0.5, 0.2482], ["H", 0.0, 0.8333, 0.2482], ["H", 1.0, 0.3333, 0.2482], ["O", 0.664, 0.8772, 0.9631], ["O", 0.5178, 0.8705, 0.8384], ["Mg", 0.8983, 0.2535, 0.7287], ["Mg", 0.1457, 0.9763, 0.6327], ["O", 0.5432, 0.3643, 0.8185], ["Mg", 0.247, 0.5013, 0.8061], ["Mg", 0.8372, 0.9876, 0.6308], ["O", 0.0106, 0.3176, 0.8131], ["O", 0.8241, 0.6243, 0.9624], ["P", 0.1197, 0.3318, 0.6854], ["P", 0.5109, 0.6963, 0.6255], ["Mg", 0.0372, 0.6462, 0.7989], ["O", 0.8991, 0.5938, 0.827], ["Mg", 0.3026, 0.8137, 0.6398], ["O", 0.4157, 0.4065, 0.8564], ["P", 0.9267, 0.0343, 0.6921], ["Mg", 0.9769, 0.2192, 0.9395], ["O", 0.5173, 0.6816, 0.6557], ["O", 0.1333, 0.2835, 0.9637], ["O", 0.3337, 0.3191, 0.736], ["O", 0.7419, 0.414, 0.8627], ["O", 0.4625, 0.0037, 0.6171], ["O", 0.8571, 0.4826, 0.9256], ["O", 0.0285, 0.5037, 0.614], ["O", 0.1533, 0.6068, 0.7101], ["O", 0.4852, 0.5606, 0.6111], ["P", 0.6374, 0.9993, 0.8225], ["P", 0.7166, 0.4735, 0.6341], ["O", 0.0244, 0.0848, 0.9237], ["O", 0.1482, 0.3956, 0.7713], ["Mg", 0.6516, 0.8272, 0.9095], ["P", 0.743, 0.4939, 0.9443], ["O", 0.254, 0.8412, 0.9655], ["O", 0.5512, 0.5337, 0.7118], ["O", 0.3501, 0.1617, 0.6181], ["O", 0.7328, 0.7853, 0.7678], ["O", 0.4397, 0.1272, 0.8667], ["Mg", 0.248, 0.2433, 0.9379], ["Mg", 0.0618, 0.8632, 0.7269], ["O", 0.038, 0.5825, 0.7607], ["O", 0.8296, 0.8303, 0.9203], ["O", 0.105, 0.696, 0.6677], ["O", 0.3029, 0.9886, 0.6537], ["O", 0.2672, 0.0947, 0.7877], ["O", 0.0282, 0.3783, 0.669], ["O", 0.6689, 0.3604, 0.9617], ["Mg", 0.8835, 0.9377, 0.7861], ["O", 0.8269, 0.4973, 0.6561], ["O", 0.9918, 0.4824, 0.86], ["O", 0.881, 0.245, 0.7675], ["O", 0.17, 0.6155, 0.8226], ["O", 0.5471, 0.1998, 0.654], ["Mg", 0.2478, 0.3534, 0.8775], ["O", 0.5137, 0.5193, 0.7621], ["O", 0.5396, 0.0153, 0.9615], ["O", 0.4596, 0.7008, 0.9246], ["O", 0.9222, 0.6602, 0.7236], ["Mg", 0.306, 0.7539, 0.937], ["P", 0.0093, 0.2715, 0.7833], ["O", 0.2987, 0.5993, 0.9614], ["O", 0.5323, 0.5938, 0.8195], ["O", 0.1976, 0.3413, 0.6167], ["O", 0.5602, 0.0086, 0.7973], ["O", 0.1774, 0.9748, 0.8712], ["O", 0.3633, 0.5629, 0.7285], ["O", 0.6562, 0.5102, 0.9226], ["P", 0.9679, 0.9339, 0.9339], ["O", 0.1471, 0.8119, 0.6151], ["O", 0.0397, 0.9461, 0.8146], ["O", 0.9187, 0.6573, 0.8772], ["O", 0.3221, 0.3725, 0.808], ["P", 0.0043, 0.497, 0.9325], ["P", 0.9037, 0.5394, 0.743], ["P", 0.1444, 0.9505, 0.7921], ["P", 0.2117, 0.7401, 0.6929], ["O", 0.0322, 0.1446, 0.7808], ["O", 0.947, 0.9337, 0.9653], ["Mg", 0.9956, 0.6381, 0.6327], ["P", 0.6701, 0.011, 0.9517], ["P", 0.4306, 0.0994, 0.6373], ["O", 0.5806, 0.4554, 0.6439], ["O", 0.317, 0.1567, 0.9628], ["O", 0.2721, 0.4141, 0.6746], ["O", 0.8099, 0.6188, 0.6164], ["Mg", 0.0811, 0.0484, 0.8496], ["O", 0.2036, 0.7224, 0.8691], ["O", 0.2301, 0.507, 0.8601], ["O", 0.0628, 0.1728, 0.6763], ["O", 0.9938, 0.9713, 0.7092], ["O", 0.318, 0.4394, 0.9226], ["O", 0.4916, 0.5439, 0.9616], ["O", 0.3251, 0.9575, 0.907], ["Mg", 0.5421, 0.6861, 0.7812], ["O", 0.0057, 0.3776, 0.9178], ["O", 0.0739, 0.8868, 0.9273], ["Mg", 0.615, 0.7599, 0.8425], ["P", 0.8796, 0.5392, 0.8559], ["O", 0.219, 0.861, 0.7086], ["Mg", 0.9568, 0.5031, 0.6863], ["O", 0.7106, 0.14, 0.839], ["Mg", 0.7544, 0.6545, 0.8949], ["O", 0.065, 0.1997, 0.8634], ["O", 0.1946, 0.8457, 0.7995], ["Mg", 0.3707, 0.8321, 0.8046], ["O", 0.784, 0.5078, 0.762], ["Mg", 0.4161, 0.6148, 0.6901], ["Mg", 0.5912, 0.2545, 0.8433], ["O", 0.6992, 0.3581, 0.6138], ["Mg", 0.112, 0.7923, 0.894], ["O", 0.3567, 0.6756, 0.7825], ["Mg", 0.0213, 0.3376, 0.6292], ["O", 0.8059, 0.1422, 0.9633], ["O", 0.005, 0.4828, 0.9637], ["O", 0.6845, 0.012, 0.9209], ["O", 0.9933, 0.977, 0.615], ["O", 0.8769, 0.4183, 0.7227], ["Mg", 0.2705, 0.9926, 0.9432], ["O", 0.1145, 0.6398, 0.9216], ["O", 0.6683, 0.7423, 0.8771], ["P", 0.1592, 0.5896, 0.8542], ["O", 0.3484, 0.7651, 0.6787], ["P", 0.4573, 0.431, 0.8262], ["P", 0.4369, 0.4745, 0.7342], ["P", 0.3196, 0.0669, 0.8866], ["Mg", 0.9275, 0.2403, 0.8484], ["Mg", 0.3718, 0.3924, 0.6392], ["O", 0.8457, 0.9438, 0.668], ["O", 0.0484, 0.892, 0.7665], ["O", 0.8626, 0.1612, 0.6158], ["Mg", 0.2154, 0.5719, 0.7488], ["O", 0.8466, 0.0901, 0.7074], ["O", 0.649, 0.8229, 0.6141], ["O", 0.0953, 0.3377, 0.7155], ["O", 0.3829, 0.7125, 0.616], ["P", 0.3939, 0.5646, 0.942], ["Mg", 0.7114, 0.6269, 0.7468], ["O", 0.3062, 0.178, 0.9035], ["O", 0.7483, 0.9514, 0.8177], ["Mg", 0.2561, 0.2549, 0.7735]]}, "structure_after_r2scan": {"lattice_angstrom": [[9.567, 5.524, 0.0], [-9.567, 5.524, 0.0], [0.0, 0.0, 48.554]], "sites_fractional": [["Ga", 0.0034, 0.4994, 0.5774], ["Ga", 0.1596, 0.8314, 0.5782], ["Ga", 0.9998, 0.9998, 0.5772], ["Ga", 0.1701, 0.3345, 0.5795], ["Ga", 0.3333, 0.6713, 0.5766], ["Ga", 0.335, 0.1717, 0.5785], ["Ga", 0.4985, 0.5095, 0.5753], ["Ga", 0.6675, 0.8382, 0.575], ["Ga", 0.4963, 0.0073, 0.5788], ["Ga", 0.6715, 0.3401, 0.577], ["Ga", 0.8309, 0.6634, 0.5782], ["Ga", 0.8359, 0.1685, 0.5797], ["N", 0.1691, 0.671, 0.5644], ["N", 0.3287, 0.002, 0.5653], ["N", 0.169, 0.168, 0.565], ["N", 0.3308, 0.5047, 0.5636], ["N", 0.5002, 0.8415, 0.5647], ["N", 0.5013, 0.3406, 0.5654], ["N", 0.6691, 0.6709, 0.5642], ["N", 0.8332, 0.0023, 0.5641], ["N", 0.6664, 0.1689, 0.566], ["N", 0.8375, 0.503, 0.5637], ["N", 0.9948, 0.8294, 0.5643], ["N", 0.0021, 0.3318, 0.5647], ["Ga", 0.1667, 0.6672, 0.5243], ["Ga", 0.3322, 0.0, 0.5248], ["Ga", 0.1672, 0.1673, 0.5248], ["Ga", 0.3315, 0.4998, 0.5239], ["Ga", 0.4996, 0.8349, 0.5242], ["Ga", 0.5, 0.3338, 0.5245], ["Ga", 0.6681, 0.6673, 0.5239], ["Ga", 0.8341, 0.0014, 0.5242], ["Ga", 0.6672, 0.1665, 0.5251], ["Ga", 0.8345, 0.5008, 0.5241], ["Ga", 0.9992, 0.8325, 0.5245], ["Ga", 0.0005, 0.3328, 0.5249], ["N", 0.0, 0.5, 0.5112], ["N", 0.1667, 0.8333, 0.5112], ["N", 0.0, 0.0, 0.5112], ["N", 0.1667, 0.3333, 0.5112], ["N", 0.3333, 0.6667, 0.5112], ["N", 0.3333, 0.1667, 0.5112], ["N", 0.5, 0.5, 0.5112], ["N", 0.6667, 0.8333, 0.5112], ["N", 0.5, 0.0, 0.5112], ["N", 0.6667, 0.3333, 0.5112], ["N", 0.8333, 0.6667, 0.5112], ["N", 0.8333, 0.1667, 0.5112], ["Ga", 0.0, 0.5, 0.4709], ["Ga", 0.1667, 0.8333, 0.4709], ["Ga", 0.0, 0.0, 0.4709], ["Ga", 0.1667, 0.3333, 0.4709], ["Ga", 0.3333, 0.6667, 0.4709], ["Ga", 0.3333, 0.1667, 0.4709], ["Ga", 0.5, 0.5, 0.4709], ["Ga", 0.6667, 0.8333, 0.4709], ["Ga", 0.5, 0.0, 0.4709], ["Ga", 0.6667, 0.3333, 0.4709], ["Ga", 0.8333, 0.6667, 0.4709], ["Ga", 0.8333, 0.1667, 0.4709], ["N", 0.1667, 0.6667, 0.4577], ["N", 0.3333, 1.0, 0.4577], ["N", 0.1667, 0.1667, 0.4577], ["N", 0.3333, 0.5, 0.4577], ["N", 0.5, 0.8333, 0.4577], ["N", 0.5, 0.3333, 0.4577], ["N", 0.6667, 0.6667, 0.4577], ["N", 0.8333, 1.0, 0.4577], ["N", 0.6667, 0.1667, 0.4577], ["N", 0.8333, 0.5, 0.4577], ["N", 0.0, 0.8333, 0.4577], ["N", 1.0, 0.3333, 0.4577], ["Ga", 0.1667, 0.6667, 0.4174], ["Ga", 0.3333, 1.0, 0.4174], ["Ga", 0.1667, 0.1667, 0.4174], ["Ga", 0.3333, 0.5, 0.4174], ["Ga", 0.5, 0.8333, 0.4174], ["Ga", 0.5, 0.3333, 0.4174], ["Ga", 0.6667, 0.6667, 0.4174], ["Ga", 0.8333, 1.0, 0.4174], ["Ga", 0.6667, 0.1667, 0.4174], ["Ga", 0.8333, 0.5, 0.4174], ["Ga", 0.0, 0.8333, 0.4174], ["Ga", 1.0, 0.3333, 0.4174], ["N", 0.0, 0.5, 0.4042], ["N", 0.1667, 0.8333, 0.4042], ["N", 0.0, 0.0, 0.4042], ["N", 0.1667, 0.3333, 0.4042], ["N", 0.3333, 0.6667, 0.4042], ["N", 0.3333, 0.1667, 0.4042], ["N", 0.5, 0.5, 0.4042], ["N", 0.6667, 0.8333, 0.4042], ["N", 0.5, 0.0, 0.4042], ["N", 0.6667, 0.3333, 0.4042], ["N", 0.8333, 0.6667, 0.4042], ["N", 0.8333, 0.1667, 0.4042], ["Ga", 0.0, 0.5, 0.3639], ["Ga", 0.1667, 0.8333, 0.3639], ["Ga", 0.0, 0.0, 0.3639], ["Ga", 0.1667, 0.3333, 0.3639], ["Ga", 0.3333, 0.6667, 0.3639], ["Ga", 0.3333, 0.1667, 0.3639], ["Ga", 0.5, 0.5, 0.3639], ["Ga", 0.6667, 0.8333, 0.3639], ["Ga", 0.5, 0.0, 0.3639], ["Ga", 0.6667, 0.3333, 0.3639], ["Ga", 0.8333, 0.6667, 0.3639], ["Ga", 0.8333, 0.1667, 0.3639], ["N", 0.1667, 0.6667, 0.3507], ["N", 0.3333, 1.0, 0.3507], ["N", 0.1667, 0.1667, 0.3507], ["N", 0.3333, 0.5, 0.3507], ["N", 0.5, 0.8333, 0.3507], ["N", 0.5, 0.3333, 0.3507], ["N", 0.6667, 0.6667, 0.3507], ["N", 0.8333, 1.0, 0.3507], ["N", 0.6667, 0.1667, 0.3507], ["N", 0.8333, 0.5, 0.3507], ["N", 0.0, 0.8333, 0.3507], ["N", 1.0, 0.3333, 0.3507], ["H", 0.3333, 1.0, 0.3297], ["H", 0.1667, 0.1667, 0.3297], ["H", 0.3333, 0.5, 0.3297], ["H", 0.5, 0.8333, 0.3297], ["H", 0.6667, 0.6667, 0.3297], ["H", 0.6667, 0.1667, 0.3297], ["H", 0.8333, 0.5, 0.3297], ["H", 0.0, 0.8333, 0.3297], ["H", 1.0, 0.3333, 0.3297], ["Ga", 0.0001, 0.4984, 0.001], ["Ga", 0.1791, 0.8338, 0.9989], ["Ga", 0.0029, 0.998, 0.0002], ["Ga", 0.1631, 0.3261, 0.9996], ["Ga", 0.3268, 0.6578, 0.9993], ["Ga", 0.3307, 0.1666, 0.0015], ["Ga", 0.4965, 0.5028, 0.9992], ["Ga", 0.6683, 0.8368, 0.0003], ["Ga", 0.4946, 0.9971, 0.9995], ["Ga", 0.666, 0.3364, 0.9997], ["Ga", 0.8376, 0.666, 0.9997], ["Ga", 0.8328, 0.1665, 0.0024], ["N", 0.1662, 0.6624, 0.0134], ["N", 0.3374, 0.0032, 0.0146], ["N", 0.1627, 0.1622, 0.0148], ["N", 0.33, 0.4956, 0.0135], ["N", 0.4953, 0.8286, 0.0121], ["N", 0.5011, 0.339, 0.0126], ["N", 0.6688, 0.6688, 0.0115], ["N", 0.8351, 0.9998, 0.0138], ["N", 0.6643, 0.1678, 0.0128], ["N", 0.834, 0.4987, 0.0135], ["N", 0.0064, 0.8303, 0.0122], ["N", 0.9985, 0.332, 0.0136], ["Ga", 0.1669, 0.6666, 0.0534], ["Ga", 0.3339, 0.0004, 0.0538], ["Ga", 0.1658, 0.166, 0.0539], ["Ga", 0.3327, 0.4992, 0.0533], ["Ga", 0.4986, 0.8326, 0.0529], ["Ga", 0.5001, 0.3343, 0.053], ["Ga", 0.6669, 0.6668, 0.0528], ["Ga", 0.8342, 0.9999, 0.0537], ["Ga", 0.6657, 0.167, 0.0532], ["Ga", 0.8335, 0.4997, 0.0535], ["Ga", 0.0017, 0.8331, 0.0527], ["Ga", 0.0005, 0.3335, 0.0536], ["N", 0.0, 0.5, 0.0667], ["N", 0.1667, 0.8333, 0.0667], ["N", 0.0, 0.0, 0.0667], ["N", 0.1667, 0.3333, 0.0667], ["N", 0.3333, 0.6667, 0.0667], ["N", 0.3333, 0.1667, 0.0667], ["N", 0.5, 0.5, 0.0667], ["N", 0.6667, 0.8333, 0.0667], ["N", 0.5, 0.0, 0.0667], ["N", 0.6667, 0.3333, 0.0667], ["N", 0.8333, 0.6667, 0.0667], ["N", 0.8333, 0.1667, 0.0667], ["Ga", 0.0, 0.5, 0.107], ["Ga", 0.1667, 0.8333, 0.107], ["Ga", 0.0, 0.0, 0.107], ["Ga", 0.1667, 0.3333, 0.107], ["Ga", 0.3333, 0.6667, 0.107], ["Ga", 0.3333, 0.1667, 0.107], ["Ga", 0.5, 0.5, 0.107], ["Ga", 0.6667, 0.8333, 0.107], ["Ga", 0.5, 0.0, 0.107], ["Ga", 0.6667, 0.3333, 0.107], ["Ga", 0.8333, 0.6667, 0.107], ["Ga", 0.8333, 0.1667, 0.107], ["N", 0.1667, 0.6667, 0.1202], ["N", 0.3333, 1.0, 0.1202], ["N", 0.1667, 0.1667, 0.1202], ["N", 0.3333, 0.5, 0.1202], ["N", 0.5, 0.8333, 0.1202], ["N", 0.5, 0.3333, 0.1202], ["N", 0.6667, 0.6667, 0.1202], ["N", 0.8333, 1.0, 0.1202], ["N", 0.6667, 0.1667, 0.1202], ["N", 0.8333, 0.5, 0.1202], ["N", 0.0, 0.8333, 0.1202], ["N", 1.0, 0.3333, 0.1202], ["Ga", 0.1667, 0.6667, 0.1605], ["Ga", 0.3333, 1.0, 0.1605], ["Ga", 0.1667, 0.1667, 0.1605], ["Ga", 0.3333, 0.5, 0.1605], ["Ga", 0.5, 0.8333, 0.1605], ["Ga", 0.5, 0.3333, 0.1605], ["Ga", 0.6667, 0.6667, 0.1605], ["Ga", 0.8333, 1.0, 0.1605], ["Ga", 0.6667, 0.1667, 0.1605], ["Ga", 0.8333, 0.5, 0.1605], ["Ga", 0.0, 0.8333, 0.1605], ["Ga", 1.0, 0.3333, 0.1605], ["N", 0.0, 0.5, 0.1737], ["N", 0.1667, 0.8333, 0.1737], ["N", 0.0, 0.0, 0.1737], ["N", 0.1667, 0.3333, 0.1737], ["N", 0.3333, 0.6667, 0.1737], ["N", 0.3333, 0.1667, 0.1737], ["N", 0.5, 0.5, 0.1737], ["N", 0.6667, 0.8333, 0.1737], ["N", 0.5, 0.0, 0.1737], ["N", 0.6667, 0.3333, 0.1737], ["N", 0.8333, 0.6667, 0.1737], ["N", 0.8333, 0.1667, 0.1737], ["Ga", 0.0, 0.5, 0.214], ["Ga", 0.1667, 0.8333, 0.214], ["Ga", 0.0, 0.0, 0.214], ["Ga", 0.1667, 0.3333, 0.214], ["Ga", 0.3333, 0.6667, 0.214], ["Ga", 0.3333, 0.1667, 0.214], ["Ga", 0.5, 0.5, 0.214], ["Ga", 0.6667, 0.8333, 0.214], ["Ga", 0.5, 0.0, 0.214], ["Ga", 0.6667, 0.3333, 0.214], ["Ga", 0.8333, 0.6667, 0.214], ["Ga", 0.8333, 0.1667, 0.214], ["N", 0.1667, 0.6667, 0.2271], ["N", 0.3333, 1.0, 0.2271], ["N", 0.1667, 0.1667, 0.2271], ["N", 0.3333, 0.5, 0.2271], ["N", 0.5, 0.8333, 0.2271], ["N", 0.5, 0.3333, 0.2271], ["N", 0.6667, 0.6667, 0.2271], ["N", 0.8333, 1.0, 0.2271], ["N", 0.6667, 0.1667, 0.2271], ["N", 0.8333, 0.5, 0.2271], ["N", 0.0, 0.8333, 0.2271], ["N", 1.0, 0.3333, 0.2271], ["H", 0.3333, 1.0, 0.2482], ["H", 0.1667, 0.1667, 0.2482], ["H", 0.3333, 0.5, 0.2482], ["H", 0.5, 0.8333, 0.2482], ["H", 0.6667, 0.6667, 0.2482], ["H", 0.6667, 0.1667, 0.2482], ["H", 0.8333, 0.5, 0.2482], ["H", 0.0, 0.8333, 0.2482], ["H", 1.0, 0.3333, 0.2482], ["O", 0.6679, 0.8808, 0.9628], ["O", 0.5335, 0.8547, 0.8327], ["Mg", 0.9006, 0.2443, 0.7259], ["Mg", 0.0977, 0.9492, 0.6388], ["O", 0.5183, 0.3223, 0.8232], ["Mg", 0.2285, 0.4736, 0.8064], ["Mg", 0.8347, 0.9868, 0.6322], ["O", 0.0199, 0.3006, 0.8099], ["O", 0.8351, 0.6326, 0.9621], ["P", 0.1279, 0.3422, 0.685], ["P", 0.5067, 0.7015, 0.6264], ["Mg", 0.0427, 0.6663, 0.7944], ["O", 0.9173, 0.6207, 0.8257], ["Mg", 0.307, 0.8379, 0.6372], ["O", 0.3558, 0.3361, 0.8576], ["P", 0.9598, 0.0417, 0.6916], ["Mg", 0.9883, 0.2256, 0.9392], ["O", 0.5135, 0.6928, 0.6567], ["O", 0.1434, 0.2911, 0.9638], ["O", 0.3515, 0.3178, 0.7275], ["O", 0.7571, 0.4331, 0.8601], ["O", 0.4527, 0.0174, 0.617], ["O", 0.8618, 0.487, 0.925], ["O", 0.0233, 0.4993, 0.614], ["O", 0.2077, 0.6282, 0.7077], ["O", 0.4805, 0.5653, 0.612], ["P", 0.6497, 0.9932, 0.8185], ["P", 0.7132, 0.4764, 0.6345], ["O", 0.0494, 0.1003, 0.9233], ["O", 0.1621, 0.3686, 0.7687], ["Mg", 0.6586, 0.8274, 0.9115], ["P", 0.7508, 0.5029, 0.9438], ["O", 0.2669, 0.8499, 0.9662], ["O", 0.608, 0.5274, 0.7191], ["O", 0.3687, 0.199, 0.6176], ["O", 0.7244, 0.7481, 0.7767], ["O", 0.4884, 0.1288, 0.8744], ["Mg", 0.2626, 0.2485, 0.9384], ["Mg", 0.075, 0.8677, 0.7311], ["O", 0.0746, 0.5837, 0.7584], ["O", 0.8476, 0.8481, 0.9184], ["O", 0.0959, 0.6954, 0.6701], ["O", 0.285, 0.0065, 0.6516], ["O", 0.2664, 0.0821, 0.7721], ["O", 0.0241, 0.3754, 0.6696], ["O", 0.6725, 0.3707, 0.9615], ["Mg", 0.8833, 0.9184, 0.7886], ["O", 0.8227, 0.4961, 0.6563], ["O", 0.0079, 0.5049, 0.8583], ["O", 0.894, 0.2457, 0.7645], ["O", 0.1683, 0.6176, 0.818], ["O", 0.5361, 0.2015, 0.656], ["Mg", 0.2159, 0.3682, 0.8784], ["O", 0.4907, 0.4773, 0.764], ["O", 0.5488, 0.0241, 0.9615], ["O", 0.4618, 0.7018, 0.9247], ["O", 0.9529, 0.659, 0.7227], ["Mg", 0.3138, 0.7677, 0.9348], ["P", 0.0152, 0.2511, 0.7799], ["O", 0.2984, 0.6034, 0.9609], ["O", 0.5012, 0.5465, 0.8251], ["O", 0.1935, 0.3426, 0.6165], ["O", 0.5772, 0.9917, 0.792], ["O", 0.2229, 0.0019, 0.8726], ["O", 0.4064, 0.57, 0.7249], ["O", 0.6666, 0.5252, 0.9225], ["P", 0.9862, 0.9467, 0.9327], ["O", 0.1354, 0.8091, 0.616], ["O", 0.1145, 0.9956, 0.8158], ["O", 0.9331, 0.6732, 0.8764], ["O", 0.302, 0.3303, 0.8082], ["P", 0.01, 0.5027, 0.9316], ["P", 0.9367, 0.5431, 0.743], ["P", 0.1704, 0.9598, 0.79], ["P", 0.2209, 0.7553, 0.6919], ["O", 0.016, 0.1142, 0.777], ["O", 0.9582, 0.9449, 0.964], ["Mg", 0.9946, 0.632, 0.6335], ["P", 0.6765, 0.0162, 0.9513], ["P", 0.4214, 0.1166, 0.6373], ["O", 0.5807, 0.4643, 0.6447], ["O", 0.3133, 0.1546, 0.9654], ["O", 0.2755, 0.4319, 0.6728], ["O", 0.8102, 0.6208, 0.6169], ["Mg", 0.1726, 0.1189, 0.849], ["O", 0.2216, 0.7409, 0.8645], ["O", 0.2465, 0.5266, 0.855], ["O", 0.0889, 0.1857, 0.6771], ["O", 0.0219, 0.9877, 0.7121], ["O", 0.3119, 0.4413, 0.9212], ["O", 0.4811, 0.5329, 0.9609], ["O", 0.336, 0.9329, 0.9086], ["Mg", 0.5309, 0.6431, 0.786], ["O", 0.0138, 0.3831, 0.9174], ["O", 0.0884, 0.8949, 0.9266], ["Mg", 0.5612, 0.7102, 0.8481], ["P", 0.8959, 0.5589, 0.854], ["O", 0.2242, 0.8677, 0.7095], ["Mg", 0.9439, 0.5115, 0.6874], ["O", 0.6995, 0.1283, 0.8362], ["Mg", 0.7708, 0.6673, 0.8944], ["O", 0.063, 0.1983, 0.863], ["O", 0.231, 0.8633, 0.7967], ["Mg", 0.3841, 0.8196, 0.7992], ["O", 0.8342, 0.5256, 0.7657], ["Mg", 0.3842, 0.6334, 0.6885], ["Mg", 0.6135, 0.2498, 0.8466], ["O", 0.6908, 0.359, 0.6143], ["Mg", 0.1281, 0.8033, 0.8918], ["O", 0.3586, 0.6462, 0.7822], ["Mg", 0.0181, 0.336, 0.6297], ["O", 0.8142, 0.1458, 0.9629], ["O", 0.0088, 0.4884, 0.963], ["O", 0.6886, 0.0146, 0.9206], ["O", 0.9835, 0.9752, 0.6136], ["O", 0.8898, 0.4166, 0.7231], ["Mg", 0.2875, 0.0046, 0.943], ["O", 0.1202, 0.6444, 0.9205], ["O", 0.6558, 0.7299, 0.8796], ["P", 0.1686, 0.6064, 0.8496], ["O", 0.3529, 0.7992, 0.6739], ["P", 0.4251, 0.3826, 0.8289], ["P", 0.4636, 0.4683, 0.7317], ["P", 0.3565, 0.0647, 0.8908], ["Mg", 0.9118, 0.1734, 0.8401], ["Mg", 0.3693, 0.3899, 0.6386], ["O", 0.9063, 0.9475, 0.666], ["O", 0.0351, 0.8559, 0.7726], ["O", 0.8583, 0.1593, 0.6165], ["Mg", 0.2388, 0.5532, 0.7471], ["O", 0.859, 0.0846, 0.7025], ["O", 0.647, 0.8271, 0.6149], ["O", 0.1072, 0.3491, 0.7153], ["O", 0.3811, 0.7206, 0.616], ["P", 0.3895, 0.5642, 0.9414], ["Mg", 0.7122, 0.5975, 0.755], ["O", 0.3472, 0.1612, 0.9124], ["O", 0.7879, 0.9866, 0.8172], ["Mg", 0.2892, 0.2688, 0.7677]]}, "definitions": "The barrier for holes is the channel's valence edge less the insulator's, and that for electrons is the insulator's conduction edge less the channel's. By our own rule, the glass's valence edge passes over one filled level for every 20 anions, which in oxides usually puts it 0.2 to 0.7 eV under the highest, and with nitrogen can put it further. Its conduction edge passes over up to as many empty levels that are spread over fewer than ten atoms.", "run_times": ["r²SCAN and HSE06 on the channel's crystal (4 atoms): 11 s on 16 vCPUs (Intel Xeon).", "melt, quench and vibrations of the glass with PET-MAD, 6 runs (117 atoms): 2,552 to 2,746 s each on 4 vCPUs (AMD EPYC).", "r²SCAN relaxation of the glass in the DFT code, 6 runs (117 atoms): 123 to 1,277 s each on 16 vCPUs (AMD EPYC, Intel Xeon).", "levels of the glass in the DFT code, once with HSE06 and twice with dielectric-dependent PBE0, 6 runs (117 atoms): 252 to 378 s each on 16 vCPUs (AMD EPYC, Intel Xeon).", "melt and quench of the insulator on the channel with PET-MAD, 10 runs (307 atoms): 865 to 2,162 s each on 16 vCPUs (AMD EPYC, Intel Xeon).", "r²SCAN relaxation of the stack in the DFT code, 10 runs (397 atoms): 474 to 1,137 s each on 16 vCPUs (Intel Xeon)."]}